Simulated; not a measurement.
{"formula": "K3CuCd2F9", "space_group": "C2/m", "property": "band gap", "method": {"name": "HSE06, without phonons or spin–orbit coupling", "program": "dft", "known_error": "In our tests on 44 magnetic insulators of 3d metals, HSE06 missed the measured gap, mostly an edge of absorption, by 0.7 eV on average, and was usually too wide."}, "notes": ["Whether the gap is direct is judged in the zone of the magnetic cell, which is twice as large as the crystal's primitive cell and folds its bands.", "Excitations within a partly filled d shell can absorb light far below this gap.", "The remaining notes are on the crystal's structure and ground state.", "r²SCAN can choose the wrong magnetic order, or give one to a crystal that really has none."], "values": {"band_gap_eV": 4.09, "gap_type": "indirect", "least_direct_gap_eV": 4.13, "sizes_of_the_largest_moments_within_atomic_spheres_μB": {"Cu": 0.83}}, "structure": {"cell": {"a": 10.344, "b": 6.036, "c": 7.371, "beta": 92.12}, "sites": [["K", "2a", 0, 0, 0], ["K", "4i", 0.3388, 0, 0.3259], ["Cu", "2c", 0, 0, 0.5], ["Cd", "4i", 0.3269, 0, 0.8163], ["F", "2b", 0, 0.5, 0], ["F", "4e", 0.25, 0.25, 0], ["F", "4i", 0.126, 0, 0.6902], ["F", "8j", 0.104, 0.2438, 0.3655]], "relaxed_in": "r²SCAN", "starting_structure": "a calculated one from the Alexandria database"}, "ground_state": {"method": "r²SCAN", "program": "dft", "energy_above_hull_meV_per_atom": 26, "band_gap_eV": 1.01, "magnetic_order": "antiferromagnetic"}, "notes_on_the_results": {"notes": ["The remaining notes are on the crystal's structure and ground state.", "The crystal's relaxation began in space group P-3m1 with 15 atoms in the primitive cell, and didn't keep that symmetry."]}, "run_times": {"this_property": ["HSE06 single point with band energies (30 atoms, 24 k-points, bands at 4 k-points, spin-polarised): 2.2 min on 32 vCPUs (Intel Xeon)."]}}